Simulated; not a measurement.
{"formula": "KSb", "space_group": "P2_1/c", "property": "point defect", "of": {"defect": "Se on Sb's site", "site": ["Sb", "4e", 0.3207, 0.5995, 0.2869]}, "method": {"name": "HSE06 supercell at one k-point, with the atoms held where r²SCAN+rVV10 left them after a search in PBEsol, and corrected for its size", "program": "VASP 6.6.1, with our DFT code for the band gap and the permittivities, and pydefect 0.10.1 for the correction"}, "notes": ["Charges from +1 to −3 were calculated, in a supercell of 48 atoms whose images lie 10.0 Å apart. There, at one mean-value k-point, away from Γ, VASP relaxed 21 defect structures with PBEsol, and then, with r²SCAN+rVV10, the best at each charge that the defect held. A relaxation stops, often at its first step in the second functional, once it is predicted to gain under 4 meV more in the first or 8 meV in the second, and that gain is counted. One that runs out of steps may have up to 50 meV left. The size correction (after Kumagai and Oba) uses a static permittivity of 8.4 to 12.5 by axis. Of two sites it is on the one that is lowest at a charge of +1, by 0.12 eV in PBEsol. Its other charges were started only there, and on another site its levels may differ.", "Only the nearest neighbours are listed, so longer bonds may be left out.", "The remaining notes are on the crystal's structure and ground state.", "Without spin–orbit coupling, a narrow gap in r²SCAN+rVV10 of a compound of Sb, Te, Hg or Tl can be too wide as well as too narrow."], "caution": "Some of these results are doubtful; see the notes after them.", "structure": {"cell": {"a": 7.149, "b": 6.932, "c": 13.352, "beta": 115.02}, "sites": [["K", "4e", 0.2205, 0.0992, 0.3313], ["K", "4e", 0.2403, 0.6675, 0.5325], ["Sb", "4e", 0.3175, 0.1677, 0.6217], ["Sb", "4e", 0.3207, 0.5995, 0.2869]], "relaxed_in": "r²SCAN+rVV10", "starting_structure": "a measured one from the Crystallography Open Database"}, "values": {"host_band_gap_eV": 1.23, "stable_charges": [1, 0, -1], "transition_levels": [{"charges": "+1/0", "above_valence_band_eV": 0.69, "below_conduction_band_eV": 0.54}, {"charges": "0/-1", "above_valence_band_eV": 0.8, "below_conduction_band_eV": 0.43}]}, "ground_state": {"method": "r²SCAN+rVV10", "program": "our DFT code", "energy_above_hull_meV_per_atom": 0, "magnetic_order": "none"}, "notes_on_the_results": {"notes": ["VASP then ran HSE06 on five of the defect's structures and on the perfect cell, with the atoms held. Those are the states that were stable in r²SCAN or might become so, and the hybrid hasn't tested any other charge. The valence-band top is the perfect cell's highest level, moved by r²SCAN's step from its k-point to the true top, and the gap of 1.2 eV is HSE06's by our DFT code. These values leave out spin–orbit coupling, which narrows the ground state's gap by 0.03 eV.", "As the Fermi level rises through the gap, the defect's charge goes from +1 to 0, then −1. (+1/0) lies 0.69 eV above the valence-band top and 0.54 eV below the conduction-band bottom. (0/−1) lies 0.80 eV above the valence-band top and 0.43 eV below the conduction-band bottom.", "Counting from the valence-band top, the study from r²SCAN+rVV10's energies, in the same gap, has (+1/0) at 0.53 eV; (0/−1) at 0.79 eV.", "At a charge of +1, it has 2 Sb at 2.71 to 2.77 Å, where Sb had 2 Sb at 2.86 Å. At a charge of 0, with one unpaired electron and 60% of the atoms' spin on two Sb, it has 2 Sb at 2.83 to 2.97 Å and 2 K at 3.36 Å, where Sb had 2 Sb at 2.86 Å, and lies 0.3 Å off the site. At a charge of −1, it has 1 Sb at 2.68 Å and 1 K at 3.21 Å, where Sb had 2 Sb at 2.86 Å (of which 1 Sb is now 4.22 Å away), and lies 0.6 Å off the site, and one Sb atom has moved 0.8 Å away from the defect's site.", "The charge 0 is stable by only 0.06 eV, which is within this method's error, so it may not be stable at all.", "The remaining notes are on the crystal's structure and ground state.", "Learned potentials relaxed some other structures of this formula and put them higher, and DFT didn't calculate them, so one may still be lower."], "on_the_method": {"known_error": "Twenty donors' levels were 0.13 eV from measured ones on average, but the eight deeper than 0.1 eV were 0.3 off and the worst 1.2."}}, "run_times": {"this_property": ["Our DFT code, r²SCAN single point (16 atoms, 18 k-points): 23 s on 4 vCPUs (Intel Xeon).", "Our DFT code, r²SCAN single point (16 atoms, 72 k-points): 11 s on 16 vCPUs (AMD EPYC).", "Our DFT code, r²SCAN single point with band energies, 3 runs (16 atoms, 48 k-points): from 7 s (bands at 33 k-points) to 18 s (bands at 91 k-points) on 16 vCPUs (AMD EPYC), summing to 34 s.", "Our DFT code, HSE06 single point with band energies (16 atoms, 24 k-points, bands at 4 k-points): 3.6 min on 32 vCPUs (AMD EPYC).", "Our DFT code, r²SCAN single point with band energies (16 atoms, 36 k-points, bands at 4 k-points): 18 s on 4 vCPUs (AMD EPYC).", "Our DFT code, r²SCAN DFPT Γ-point phonons, permittivity and Born charges with their ground state (16 atoms, 48 k-points, further k-points of its own for the field's response): 3.0 min on 16 vCPUs (AMD EPYC).", "pydefect, finite-size charge corrections, 27 runs: 1 to 4 s each on 4 vCPUs (AMD EPYC), summing to 69 s.", "Its runs, timed or not, include those on the perfect crystal, and the semilocal search for the defect's structures."]}}